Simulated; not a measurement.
{"property": "migration barrier of a dopant or an impurity", "host": "SnO", "host_structure": "tetragonal", "guest": "Ge", "defect": "interstitial Ge", "charge": 0, "unpaired_electrons": 0, "choice_of_charge": "A rough first look in r²SCAN tried the charges +4, +2 and 0. This one was taken as the lowest of those over part of the gap. It needn't be the stable one at a given Fermi level.", "definition": "The highest point of the lowest path that was found on which the guest can travel without end in at least one direction, counted from the defect's lowest form (a form is a relaxed local minimum), at a fixed charge and spin. As for diffusion in equilibrium, the path needn't pass through that form, though a guest that starts there has to get out of it first. The guest may take a host atom's site while that atom stays beside it (within 3.3 Å for the lowest form, unless the path has a lower one, and about 4.7 Å on the way, or 0.3 Å more in the larger cell). It leaves out the energy to form the defect, and any trapping at others.", "method": "Plane-wave PAW DFT in our DFT code, on the host's r²SCAN lattice, with the supercell fixed and all atoms free. Forms were relaxed from many starts and joined by climbing-image elastic bands, in r²SCAN at 420 eV, in 64 sites with one mean-value k-point. The search then went on from its low forms and hops in 216 sites with one mean-value k-point. In all it took 125 relaxations and 106 bands in r²SCAN. r²SCAN's barrier is from single points on the deciding structures, at 520 eV with 2×2×2 k-points. HSE06's adds to each of those the change from r²SCAN to HSE06 in the 64-site cell, where both relaxed the forms and the bands. HSE06 had no search of its own. The barrier has no spin polarisation. Single points at 420 eV, with the searches' k-points, then tested the lowest form and the highest saddle against r²SCAN's triplet and, if that lay under 2.5 eV above, against a start with opposite spins. Warnings about magnetism can come from those. There is no zero-point, thermal, spin–orbit or added dispersion term.", "known_errors": "Against measured barriers of interstitials, r²SCAN missed 13 in covalent semiconductors, mostly silicon, by 0.11 eV on average (at worst 0.75 too low); 5 of H, Li and He in TiO₂, SnO₂ and In₂O₃ by 0.42 eV on average (at worst 1.15 too low); and 10 loosely measured ones, most in nitrides, by 0.43 eV on average (at worst 1.15 too low). HSE06 did about as well. None was of a halogen or in HfO₂, ZrO₂ or Al₂O₃, and a measured barrier can include trapping or be along a harder direction. The search can miss a lower form or path. A second one, with other random starts and twice the effort, moved 3 of 97 barriers by over 0.1 eV. VASP, on the same structures, came within 0.02 eV of 18 r²SCAN barriers of closed-shell defects in hosts with a gap, on average, and 0.11 at worst.", "migration_barrier_eV": {"r2SCAN": 0.59, "HSE06": 0.68}, "r2SCAN_barrier_is_for_travel": "within the (0 0 1) plane", "directions": {"about": "These are r²SCAN's as relaxed, and those by extent count from form A. Directions and planes are in the conventional cell, and stand for their equivalents, which together may span more dimensions than one path does. All but the lowest had a lighter search, and so are upper bounds.", "r2SCAN_barriers_by_extent_of_travel_eV": {"within the (0 0 1) plane": 0.59, "in all three dimensions": 1.57}}, "path": {"about": "Structures and energies here are r²SCAN's as relaxed, before the final single points, and energies count from form A. A letter stands for all of a form's copies by symmetry, and a hop may be taken either way. Up to five of the lowest forms are listed, with those on the path. Other atoms than those named may lie well off their sites.", "forms": {"A": {"r2SCAN_energy_eV": 0.0, "is": "Ge between the sites. Nearest to the guest are 4 Sn at 2.56 to 2.79 Å, 2 O at 2.91 Å and 2 O at 3.12 Å."}, "B": {"r2SCAN_energy_eV": 0.07, "is": "Ge between the sites. Nearest to the guest are 1 Sn at 2.49 Å, 4 Sn at 2.81 to 2.89 Å and 4 O at 3.01 to 3.02 Å."}, "C": {"r2SCAN_energy_eV": 0.25, "is": "Ge between the sites. Nearest to the guest are 2 O at 2.00 Å."}, "D": {"r2SCAN_energy_eV": 0.34, "is": "Ge 0.8 Å from a site of Sn, with a displaced Sn atom 2.6 Å from it. Nearest to the guest are 4 O at 1.92 to 1.94 Å."}, "E": {"r2SCAN_energy_eV": 0.4, "is": "Ge 1.0 Å from a site of Sn, with a displaced Sn atom 2.5 Å from it. Nearest to the guest are 4 O at 1.91 to 1.92 Å."}, "F": {"r2SCAN_energy_eV": 0.57, "is": "Ge between the sites. Nearest to the guest are 4 Sn at 2.54 to 2.74 Å."}}, "hops": [{"hop": 1, "between": ["F", "A"], "largest_moves": "Ge by 1.7 Å", "r2SCAN_energies_along_it_eV": [0.57, 0.59, 0.39, 0.11, 0.12, 0.01], "is_the_highest": true}], "a_sequence_of_hops_that_repeats": [1, 1], "at_the_highest_saddle": "Nearest to the guest are 3 Sn at 2.51 to 2.69 Å, 1 O at 2.92 Å and 1 Sn at 2.95 Å."}, "r2SCAN_as_relaxed_by_sites_in_the_supercell_eV": {"64": 0.61, "216": 0.59, "64, for the larger cell's form and saddle": 0.61}, "structures": {"about": "The cells are the host's r²SCAN ones. The atoms are those within 4.5 Å of the guest, in Å from it, as r²SCAN relaxed them. The saddle needn't lie beside the lowest form.", "space_group": "P4/nmm (129)", "conventional_cell_ang": [[3.808, 0.0, 0.0], [0.0, 3.808, 0.0], [0.0, 0.0, 4.94]], "supercell_ang": [[-11.423, 11.423, 0.0], [-11.423, -11.423, 0.0], [11.423, 0.0, 14.819]], "lowest_form": ["Ge 0.00 0.00 0.00", "Sn -0.15 0.14 2.55", "Sn 1.53 2.08 -0.97", "Sn 1.95 -1.96 -0.15", "Sn -2.11 -1.55 -0.96", "O -0.57 -1.56 -2.39", "O 1.55 0.56 -2.40", "O -0.40 2.32 -2.05", "O -2.33 0.39 -2.04", "Sn -2.20 2.19 -0.83", "Sn -0.35 0.33 -3.31", "O -0.16 -1.76 3.46", "O 1.75 0.15 3.46", "O -2.07 0.16 3.37", "O -0.16 2.07 3.38", "O 3.45 -1.51 -1.64", "O 1.51 -3.45 -1.64", "Sn -0.16 -3.58 2.13", "Sn 3.58 0.16 2.14", "Sn -0.19 3.97 2.08", "Sn -3.97 0.19 2.07"], "highest_saddle": ["Ge 0.00 0.00 0.00", "Sn 1.27 0.07 -2.16", "Sn -0.57 1.98 1.57", "Sn -0.61 -2.33 1.21", "O -0.65 0.31 2.83", "Sn -2.64 0.02 -1.32", "O 1.11 -2.01 2.49", "O -0.33 0.04 -3.42", "O 1.37 2.01 2.56", "O 1.29 -1.98 -2.81", "Sn 3.03 -1.91 1.20", "O 1.36 2.05 -2.93", "Sn 3.10 1.86 1.24", "Sn 1.26 -0.06 3.65", "O -2.38 -1.91 2.37", "O 3.08 -0.08 2.37", "O -2.41 -1.77 -2.58", "O -2.60 1.99 2.35", "O -2.46 1.78 -2.67", "Sn 1.28 -3.82 -1.55", "O 3.17 0.00 -2.93", "Sn 1.30 3.80 -1.59", "Sn -2.57 -0.03 3.58", "Sn -0.70 -1.99 -3.95"]}, "warnings_in_any_run_including_those_set_aside": {"cutoff_below_recommended": "The cutoff of 420 eV is below the recommended 500 eV.", "neb_end_point": "The last end point has a residual force of 0.0793 eV/Å, so the barrier from this end point is underestimated.", "barrier_in_doubt": "The path is highest at an end point, so it has no barrier, to the accuracy of force_tolerance.", "gap_may_close": "The band gap may be spurious or overestimated because this calculation uses exact exchange with too few k-points.", "lost_moment": "An atom or the cell lost its initial magnetic moment."}, "run_times": ["a first look at one charge, with several r²SCAN relaxations side by side, in our DFT code (65 atoms): 245 s on 16 vCPUs (AMD EPYC).", "a stretch of the search, which is many r²SCAN relaxations and elastic bands, in our DFT code, 6 runs (65 to 217 atoms): 408 to 8,309 s each on 16 vCPUs (AMD EPYC).", "r²SCAN single point, in our DFT code, 2 runs (65 atoms): 18 s each on 16 vCPUs (AMD EPYC).", "r²SCAN single point, at the higher cutoff and on the finer mesh, in our DFT code, 3 runs (217 atoms): 339 to 395 s each on 16 vCPUs (AMD EPYC).", "relaxations in r²SCAN and then in HSE06, in our DFT code, 2 runs (65 atoms): 92 to 111 s each on 16 vCPUs (AMD EPYC).", "elastic bands in r²SCAN and then in HSE06, with their ends' relaxations, in our DFT code (65 atoms): 614 s on 16 vCPUs (AMD EPYC).", "HSE06 single point, in our DFT code (65 atoms): 55 s on 16 vCPUs (AMD EPYC).", "r²SCAN single points that test a closed shell against spin-polarised states, in our DFT code (217 atoms): 698 s on 16 vCPUs (AMD EPYC).", "r²SCAN and HSE06 single points that test a closed shell against spin-polarised states, in our DFT code, 2 runs (65 atoms): 322 to 366 s each on 16 vCPUs (AMD EPYC)."]}